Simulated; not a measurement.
{"formula": "Bi12SiO20", "space_group": "I23", "property": "elastic stiffness", "method": {"name": "r²SCAN, from the stresses under strains of about 1% with the atoms relaxed, at 0 K", "program": "dft", "known_error": "In our tests of r²SCAN on semiconductors and insulators without moments, the bulk modulus was typically 6% from the measured one (167 crystals), and the shear modulus 4%, mostly too high (57)."}, "notes": ["The constants are the independent ones, in Voigt's notation.", "The first three moduli are a polycrystal's, as Hill's means of Reuss's and Voigt's bounds, and they give the sound speeds and the Debye temperature. The hydrostatic bulk modulus is a single crystal's, in the limit of zero pressure. The minimum conductivity is Cahill's estimate of what vibrations alone would carry in the same solid fully disordered, at high temperature, and isn't the crystal's.", "An elastically stable crystal can still have unstable vibrations.", "The values leave out spin–orbit coupling.", "The remaining notes are on the crystal's structure and ground state.", "With spin–orbit coupling a gap in r²SCAN is usually too narrow, so it needn't be nearer the real one than the gap without."], "caution": "The crystal's structure or ground state is in some doubt; see the notes after the results.", "values": {"bulk_modulus_GPa": 63.5, "shear_modulus_GPa": 31.1, "young_modulus_GPa": 80.2, "poisson_ratio": 0.29, "elastically_stable": true, "elastic_constants_GPa": {"C11": 129, "C12": 30.6, "C44": 22.6}, "density_g_per_cm3": 9.08, "hydrostatic_bulk_modulus_GPa": 63.5, "bulk_modulus_bounds_GPa": [63.5, 63.5], "shear_modulus_bounds_GPa": [28.8, 33.3], "universal_anisotropy_index": 0.78, "bulk_over_shear_modulus": 2.04, "young_moduli_along_x_y_z_GPa": [118, 118, 118], "linear_compressibilities_along_x_y_z_per_TPa": [5.25, 5.25, 5.25], "longitudinal_sound_speed_km_per_s": 3.4, "transverse_sound_speed_km_per_s": 1.85, "mean_sound_speed_km_per_s": 2.06, "debye_temperature_K": 245, "minimum_lattice_thermal_conductivity_W_per_m_K": 0.63}, "measured": ["Measured: C11 129.8 GPa (cubic, single crystal, 298 K).", "Measured: C11 129.8 GPa.", "Measured: C12 30.2 GPa.", "Measured: C12 29.4 GPa (sillenite).", "Measured: C44 24.7 GPa.", "Measured: Poisson's ratio 0.28.", "Measured: Young's modulus 84 GPa.", "Measured: bulk modulus 63 GPa (powder, synchrotron X-ray diffraction under pressure).", "Measured: density 9.2 g/cm³ (sillenite).", "Measured: longitudinal speed of sound 3.83 km/s (298 K).", "Measured: shear modulus 33 GPa."], "structure": {"cell": {"a": 10.147}, "sites": [["Bi", "24f", 0.0162, 0.1759, 0.3178], ["Si", "2a", 0, 0, 0], ["O", "8c", 0.1972, 0.1972, 0.1972], ["O", "8c", 0.4061, 0.4061, 0.4061], ["O", "24f", 0.0136, 0.3667, 0.7503]], "relaxed_in": "r²SCAN", "starting_structure": "a measured one from the Crystallography Open Database"}, "ground_state": {"method": "r²SCAN", "program": "dft", "energy_above_hull_meV_per_atom": 0, "magnetic_order": "none"}, "notes_on_the_results": {"notes": ["The remaining notes are on the crystal's structure and ground state.", "The ground state's band edges weren't searched for again with spin–orbit coupling, so its gap with that may be too wide.", "Without spin–orbit coupling, a wide gap in r²SCAN of an oxide of Bi is typically within about 10% of the measured edge of absorption."]}, "run_times": {"this_property": ["r²SCAN relaxation in a fixed cell for the elastic constants, 3 runs (33 atoms, 32 k-points): from 17 s (1 step) to 5.6 min (8 steps) on 16 vCPUs (Intel Xeon), summing to 10 min."]}}